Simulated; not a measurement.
{"formula": "GeSe", "space_group": "Pnma", "property": "a dopant's or impurity's charge states, levels and formation energy", "of": {"defect": "Zr on Ge's site"}, "series": ["Guests on Ge's site in GeSe (Pnma)", "Zr on Ge's site in different crystals"], "results": {"r²SCAN+rVV10": {"method": {"name": "r²SCAN+rVV10 supercell at one k-point, searched from several starting structures in PBEsol, corrected for its size, and set against HSE06's band edges, with the energies of the states that are stable or nearly so from a larger supercell of 96 atoms at four k-points", "program": "VASP 6.6.1 for the supercells and the alignment of the band edges, and our DFT code for the host's permittivities, gap in HSE06 and competing phases, with our own scripts for the search, the relaxations and the size correction", "known_error": "As it's run here, against 33 measured levels of 4d and 5d metals on a site (21 in Si or Ge), this method was 0.18 eV off on average, or 14% of the gap (35% at worst), and mostly too high, where guessing mid-gap is 26% off. Any that it didn't find in the gap (5) count as at its edge. That passed our mark. The tests of the method as it's run here weren't blind: the calculation, and our rules for which values count, were refined after results on those cases had been seen, though nothing was fitted to them. Formation energies were checked only for 8 interstitial 3d metals in Si, and were 0.43 eV (16%) from measured ones on average, and mostly too low.", "formation_energies": "They are VASP's, all raised by 0.01 eV, which is our DFT code's difference from it on single points at a charge of +1, each with its own elements. That is because VASP's PAW files here are lighter."}, "values": {"host_band_gap_in_HSE06_eV": 1.36, "stable_charges": [2, 1, 0], "further_charges_may_be_stable": true, "transition_levels": [{"charges": "+2/+1", "above_valence_band_eV": 0.59, "below_conduction_band_eV": 0.76}, {"charges": "+1/0", "above_valence_band_eV": null, "below_conduction_band_eV": null}], "formation_energy_with_fermi_level_at_valence_band_top_eV": {"+2": 1.03, "+1": 1.62, "0": null}, "formation_energy_with_fermi_level_in_mid_gap_eV": 2.3, "growth_for_these_energies": {"favours_the_defect": "most", "chemical_potentials_from_elements_at_0_K_eV": {"Zr": -3.82, "Ge": 0.0}, "in_equilibrium_with": ["the phases into which the crystal would decompose, in its place", "solid GeSe₂ from the Materials Project", "solid ZrSe₂ from the Materials Project"]}, "unpaired_electrons": {"+2": 0, "+1": 1}, "capture_of_a_carrier": {"check_of_the_relaxation_energy": {"method": "r²SCAN+rVV10 in VASP, on its own structures, corrected for each cell's size", "in_the_first_supercell_at_one_k_point_eV": 0.42, "in_96_atoms_with_four_k_points_eV": 0.32, "note": "If the defect's level is nearly degenerate, those four can hide a real Jahn–Teller distortion, and that cell's value may itself be too low.", "doubt": "With the atoms held in the first supercell, that method's carrier may be mixed with its band, so that value isn't settled."}, "charge_before": 2, "captures": "electron", "zero_phonon_line_eV": 0.76, "relaxation_energy_eV": null, "mean_phonon_energy_meV": null, "huang_rhys_factor": null, "classical_barrier_to_nonradiative_capture_eV": null, "emission_peak_if_radiative_eV": null, "emission_width_at_300_K_eV": null}}, "bader_charges": {"method": "Bader's partition of r²SCAN+rVV10's density in our DFT code, on VASP's structures and spins, in units of e. They are usually much smaller than formal charges.", "by_the_cell's_charge": {"+2": {"guest": 1.93, "atom_that_it_replaces": 0.69, "nearest_neighbours": [{"element": "Ge", "count": 2, "mean_charge": 0.59, "in_the_perfect_crystal": 0.69}, {"element": "Se", "count": 7, "mean_charge": -0.73, "in_the_perfect_crystal": -0.69}]}, "+1": {"guest": 1.73, "atom_that_it_replaces": 0.69, "nearest_neighbours": [{"element": "Ge", "count": 2, "mean_charge": 0.56, "in_the_perfect_crystal": 0.69}, {"element": "Se", "count": 6, "mean_charge": -0.76, "in_the_perfect_crystal": -0.69}]}}}, "second_code": {"method": "Our DFT code repeated the stable states in r²SCAN+rVV10 as single points on VASP's structures and spins, with its own PAW files and its own energies of the elements. It then searched each for a lower electronic state, with the spin free and the atoms held. The structures, the band edges, any change in a larger supercell and any hydrogen-like estimate are taken from the first calculation, so those aren't checked.", "levels_above_valence_band": {"(+2/+1)": {"VASP_eV": 0.59, "dft_eV": 0.59, "difference_as_percent_of_the_gap": -0.4}}, "formation_energy_from_the_elements_in_mid_gap": {"VASP_eV": -1.53, "dft_eV": -1.52, "difference_as_percent": 0.5}, "search_by_charge": {"+2": "It found no state more than 0.05 eV lower.", "+1": "It found no state more than 0.05 eV lower."}}, "g0w0": {"method": "Our DFT code ran G₀W₀ from r²SCAN, without spin–orbit coupling, on the host's own cell, with a k-mesh of 4×3×2, and on the defect's closed shells, with the supercell's 48 sites and one k-point. A closed shell's quasiparticle gives the level with the atoms held, and our own code corrects that for the cell's size, taking its charge as a point. VASP's energy of the relaxation that follows is added where an electron leaves, and subtracted where one arrives. A level that takes several electrons at once is the mean of its steps. These levels weren't converged in the cell's size or checked against measurements, and a d or f level can depend strongly on the functional from which G₀W₀ starts.", "host's_gap_eV": 1.49, "levels": {"(+2/+1)": {"r²SCAN+rVV10's_level_as_percent_of_HSE06's_gap": 44, "G₀W₀'s_level_above_its_valence_band_eV": 0.67, "as_percent_of_its_gap": 45, "steps": [{"from_charge": 2, "to_charge": 1, "G₀W₀'s_level_with_the_atoms_held_eV": 1.17, "r²SCAN+rVV10's_relaxation_energy_eV": 0.42, "change_in_a_larger_supercell_eV": -0.08, "doubt": "With the atoms held in the first supercell, the carrier may be mixed with its band, so this relaxation energy isn't settled, and the level is less sure."}]}}}}, "HSE06": {"method": {"name": "HSE06 supercell at one k-point, with the atoms relaxed from where r²SCAN+rVV10 left them after a search in PBEsol, and corrected for its size, with r²SCAN+rVV10's changes of energy in a larger supercell of 96 atoms at four k-points", "program": "Our DFT code, after the semilocal runs in VASP 6.6.1, with our own scripts for the search, the relaxations and the size correction", "known_error": "As it's run here, against 33 measured levels of 4d and 5d metals on a site (21 in Si or Ge), this method was 0.12 eV off on average, or 10% of the gap (32% at worst), and mostly too high, where guessing mid-gap is 26% off. Any that it didn't find in the gap (6) count as at its edge. That passed our mark. The tests of the method as it's run here weren't blind: the calculation, and our rules for which values count, were refined after results on those cases had been seen, though nothing was fitted to them."}, "values": {"host_band_gap_eV": 1.37, "stable_charges": [2, 1, 0], "further_charges_may_be_stable": true, "transition_levels": [{"charges": "+2/+1", "above_valence_band_eV": 0.61, "below_conduction_band_eV": 0.75}, {"charges": "+1/0", "above_valence_band_eV": 1.28, "below_conduction_band_eV": 0.09, "doubt": "One of its states may have a widely spread carrier, so it is less sure"}], "capture_of_a_carrier": {"check_of_the_relaxation_energy": {"method": "r²SCAN+rVV10 in VASP, on its own structures, corrected for each cell's size", "in_the_first_supercell_at_one_k_point_eV": 0.42, "in_96_atoms_with_four_k_points_eV": 0.32, "note": "If the defect's level is nearly degenerate, those four can hide a real Jahn–Teller distortion, and that cell's value may itself be too low.", "doubt": "With the atoms held in the first supercell, that method's carrier may be mixed with its band, so that value isn't settled."}, "charge_before": 2, "captures": "electron", "zero_phonon_line_eV": 0.75, "relaxation_energy_eV": 0.46, "mean_phonon_energy_meV": null, "huang_rhys_factor": null, "classical_barrier_to_nonradiative_capture_eV": 0.05, "emission_peak_if_radiative_eV": null, "emission_width_at_300_K_eV": null}}}, "DD-RSH-CAM": {"method": {"name": "DD-RSH-CAM supercell at one k-point, with the atoms relaxed from where r²SCAN+rVV10 left them after a search in PBEsol, and corrected for its size, with r²SCAN+rVV10's changes of energy in a larger supercell of 96 atoms at four k-points", "program": "Our DFT code, after the semilocal runs in VASP 6.6.1, with our own scripts for the search, the relaxations and the size correction", "known_error": "As it's run here, against 31 measured levels of 4d and 5d metals on a site (21 in Si or Ge), this method was 0.17 eV off on average, or 13% of the gap (32% at worst), and mostly too high, where guessing mid-gap is 25% off. Any that it didn't find in the gap (6) count as at its edge. That passed our mark. It gave no value for 2 more. The tests of the method as it's run here weren't blind: the calculation, and our rules for which values count, were refined after results on those cases had been seen, though nothing was fitted to them."}, "values": {"host_band_gap_eV": 1.31, "stable_charges": [2, 1, 0], "further_charges_may_be_stable": true, "transition_levels": [{"charges": "+2/+1", "above_valence_band_eV": 0.63, "below_conduction_band_eV": 0.68}, {"charges": "+1/0", "above_valence_band_eV": 1.21, "below_conduction_band_eV": 0.1, "doubt": "One of its states may have a widely spread carrier, so it is less sure"}], "capture_of_a_carrier": {"check_of_the_relaxation_energy": {"method": "r²SCAN+rVV10 in VASP, on its own structures, corrected for each cell's size", "in_the_first_supercell_at_one_k_point_eV": 0.42, "in_96_atoms_with_four_k_points_eV": 0.32, "note": "If the defect's level is nearly degenerate, those four can hide a real Jahn–Teller distortion, and that cell's value may itself be too low.", "doubt": "With the atoms held in the first supercell, that method's carrier may be mixed with its band, so that value isn't settled."}, "charge_before": 2, "captures": "electron", "zero_phonon_line_eV": 0.68, "relaxation_energy_eV": null, "mean_phonon_energy_meV": null, "huang_rhys_factor": null, "classical_barrier_to_nonradiative_capture_eV": null, "emission_peak_if_radiative_eV": null, "emission_width_at_300_K_eV": null}}}}, "formation_energy_from_the_elements_in_mid_gap": {"about": "The guest comes from its element at 0 K, and any atom that it replaces returns to its own, so no compound limits their chemical potentials. The Fermi level is in the middle of HSE06's gap, and each method has its own lowest charge there. The elements have r²SCAN's structures and magnetic orders in each method, but for weak moments and moves worth under 0.05 eV, and any change that r²SCAN found in a larger supercell is added in each. Unless it's noted otherwise, the r²SCAN and rev-vdW-DF2 values are VASP's, shifted by our DFT code's difference from it on single points in r²SCAN. The HSE06 value comes from the same code and supercells as its levels, with no dispersion forces. The rev-vdW-DF2 value comes from single points in VASP on r²SCAN's structures and spins, at each charge within 0.5 eV of the lowest in r²SCAN. HSE06's and rev-vdW-DF2's formation energies haven't been checked against measurements. The charge in mid-gap is +1 in r²SCAN+rVV10, +1 in HSE06, +2 in rev-vdW-DF2. HSE06's value rests on elemental Zr, and a hybrid is poorly suited to a metal with partly filled d bands.", "r²SCAN+rVV10": {"program": "VASP, shifted towards our DFT code", "charge": 1, "energy_eV": -1.52}, "HSE06": {"program": "our DFT code", "charge": 1, "energy_eV": -1.58, "by_charge_with_fermi_level_at_valence_band_top_eV": {"+2": -2.88, "+1": -2.27, "0": -0.99}}, "rev-vdW-DF2": {"program": "VASP, shifted towards our DFT code", "charge": 2, "energy_eV": -1.2}, "agreement": {"on_the_sign": "they agree", "spread_eV": 0.38, "spread_as_percent_of_the_mean_size": 27}}, "explaining_quantities": {"about": "These are for the first supercell, and the charges that came out stable, except those whose energy is only an estimate. Each functional relaxes from the last one's structure, and stops once it's predicted to gain under 8 meV more (16 in r²SCAN, after its first step), so distances may be a few hundredths of an Å off its own minimum, or still the last one's. One k-point can split bonds that should be equal, by as much as 6% for a soft centre in a narrow gap, and so a splitting of that size doesn't show a real distortion. A guest's move off its site may be false too. Orbitals are Kohn–Sham ones at the supercell's one k-point, which misses the band edges, and count from that functional's own valence-band top with no correction for the cell's charge, so they aren't transition levels. The nearest atoms needn't all be bonded.", "host_band_edges_on_r²SCAN+rVV10's_structure_with_the_mean_potentials_aligned": {"r²SCAN+rVV10": {"valence_band_top_eV": 0.0, "conduction_band_bottom_eV": 1.02}, "HSE06": {"valence_band_top_eV": -0.15, "conduction_band_bottom_eV": 1.21}}, "host_static_permittivity_in_r²SCAN_principal_values": [16.9, 17.6, 22.3], "r²SCAN+rVV10": {"moments_and_shares": "within VASP's atomic spheres", "nearest_atoms_of_the_replaced_atom_Å": {"Se": [2.54, 2.55, 2.56]}, "by_charge": {"+2": {"nearest_atoms_Å": {"Se": [2.76, 2.8, 2.97, 3.01, 3.04, 3.11], "Ge": [2.95, 2.96]}, "guest_off_its_site_Å": 0.75, "largest_move_of_a_host_atom_Å": 0.47, "the_cell's_moment_μB": 0, "highest_filled_orbital": {"eV": -0.21, "percent_on_the_guest": 2}, "lowest_empty_orbital": {"eV": 1.16, "percent_on_the_guest": 46}}, "+1": {"nearest_atoms_Å": {"Se": [2.74, 2.79, 3.0, 3.13, 3.22], "Ge": [3.01, 3.01]}, "guest_off_its_site_Å": 0.52, "largest_move_of_a_host_atom_Å": 0.39, "the_cell's_moment_μB": 1, "moment_on_the_guest_μB": 0.55, "highest_filled_orbital": {"eV": 0.55, "percent_on_the_guest": 65}, "lowest_empty_orbital": {"eV": 1.24, "percent_on_the_guest": 39}}}}, "HSE06": {"moments_and_shares": "Hirshfeld's and Voronoi's, in our DFT code", "nearest_atoms_of_the_replaced_atom_Å": {"Se": [2.53, 2.55, 2.56]}, "by_charge": {"+2": {"nearest_atoms_Å": {"Se": [2.76, 2.76, 2.96, 2.99, 3.05, 3.09], "Ge": [2.94, 2.96]}, "guest_off_its_site_Å": 0.75, "largest_move_of_a_host_atom_Å": 0.45, "the_cell's_moment_μB": 0, "highest_filled_orbital": {"eV": -0.2, "percent_on_the_guest": 2}, "lowest_empty_orbital": {"eV": 1.56, "percent_on_the_guest": 29}}, "+1": {"nearest_atoms_Å": {"Se": [2.73, 3.0, 3.13, 3.21], "Ge": [3.02, 3.02]}, "guest_off_its_site_Å": 0.51, "largest_move_of_a_host_atom_Å": 0.36, "the_cell's_moment_μB": 1, "moment_on_the_guest_μB": 0.69, "highest_filled_orbital": {"eV": 0.45, "percent_on_the_guest": 53}, "lowest_empty_orbital": {"eV": 1.66, "percent_on_the_guest": 17}}, "0": {"nearest_atoms_Å": {"Se": [2.71, 2.78, 2.93, 3.19, 3.34], "Ge": [2.85, 2.88]}, "guest_off_its_site_Å": 0.54, "largest_move_of_a_host_atom_Å": 0.36, "the_cell's_moment_μB": 0, "highest_filled_orbital": {"eV": 0.87, "percent_on_the_guest": 32}, "lowest_empty_orbital": {"eV": 1.66, "percent_on_the_guest": 16}}}}, "DD-RSH-CAM": {"moments_and_shares": "Hirshfeld's and Voronoi's, in our DFT code", "nearest_atoms_of_the_replaced_atom_Å": {"Se": [2.54, 2.56, 2.56]}, "by_charge": {"+2": {"nearest_atoms_Å": {"Se": [2.76, 2.76, 2.96, 2.99, 3.05, 3.09], "Ge": [2.95, 2.97]}, "guest_off_its_site_Å": 0.74, "largest_move_of_a_host_atom_Å": 0.46, "the_cell's_moment_μB": 0, "highest_filled_orbital": {"eV": -0.18, "percent_on_the_guest": 2}, "lowest_empty_orbital": {"eV": 1.54, "percent_on_the_guest": 26}}, "+1": {"nearest_atoms_Å": {"Se": [2.99, 3.13, 3.2], "Ge": [3.02, 3.02]}, "guest_off_its_site_Å": 0.5, "largest_move_of_a_host_atom_Å": 0.37, "the_cell's_moment_μB": 1, "moment_on_the_guest_μB": 0.66, "highest_filled_orbital": {"eV": 0.47, "percent_on_the_guest": 51}, "lowest_empty_orbital": {"eV": 1.6, "percent_on_the_guest": 11}}, "0": {"nearest_atoms_Å": {"Se": [2.77, 2.93, 3.16, 3.32], "Ge": [2.87, 2.89]}, "guest_off_its_site_Å": 0.52, "largest_move_of_a_host_atom_Å": 0.38, "the_cell's_moment_μB": 0, "highest_filled_orbital": {"eV": 0.83, "percent_on_the_guest": 30}, "lowest_empty_orbital": {"eV": 1.6, "percent_on_the_guest": 13}}}}}, "structure": {"host": {"relaxed_in": "r²SCAN+rVV10", "relaxed_by": "our DFT code", "cell": {"a": 10.967, "b": 3.797, "c": 4.549}, "sites": [["Ge", "4c", 0.1245, 0.25, 0.1161], ["Se", "4c", 0.3517, 0.25, 0.9891]], "starting_structure": "a measured one from the Crystallography Open Database"}, "defect_in_r²SCAN+rVV10": {"supercell_vectors_Å": [[0.0, -3.797, -9.098], [0.0, -11.391, 0.0], [-10.967, 0.0, -4.549]], "the_16_nearest_atoms_from_the_guest_by_charge_Å": {"+2": [["Se", 0.75, -1.85, 1.9], ["Se", 0.76, 1.91, 1.83], ["Se", 2.8, 0.05, -0.15], ["Ge", -2.12, 1.99, -0.54], ["Ge", -2.08, -2.03, -0.51], ["Se", -2.14, 0.0, 2.05], ["Se", 0.91, -1.77, -2.27], ["Se", -2.16, -0.03, -2.14], ["Se", 0.89, 1.9, -2.3], ["Ge", 0.67, -3.84, 0.32], ["Ge", 0.7, 3.93, 0.27], ["Ge", 0.55, 0.06, -4.05], ["Ge", 3.44, -1.77, -1.77], ["Ge", 3.43, 1.91, -1.78], ["Ge", -1.65, 1.95, 3.71], ["Ge", -1.67, -1.96, 3.71]], "+1": [["Se", 0.71, 1.96, 1.74], ["Se", 0.66, -1.92, 1.84], ["Se", 2.77, 0.02, -0.35], ["Se", -2.3, -0.02, 1.93], ["Ge", -2.27, 1.74, -0.94], ["Ge", -2.23, -1.8, -0.94], ["Se", 0.75, -1.74, -2.49], ["Se", 0.73, 1.87, -2.52], ["Se", -2.71, -0.04, -2.68], ["Ge", 0.48, -3.83, 0.21], ["Ge", 0.55, 3.9, 0.15], ["Ge", 3.28, -1.82, -1.99], ["Ge", 3.27, 1.91, -2.0], ["Ge", 0.43, 0.05, -4.3], ["Ge", 3.13, 1.91, 2.5], ["Ge", 3.11, -1.8, 2.61]]}}}, "notes": {"on all the methods": ["Charges from +2 to 0 were calculated, in a supercell of 48 atoms whose images lie 9.9 Å apart. There, at one mean-value k-point, away from Γ, VASP relaxed 35 defect structures with PBEsol, and then, with r²SCAN+rVV10, the best at each charge that the defect held. A relaxation stops, often at its first step in the second functional, once it is predicted to gain under 4 meV more in the first or 8 meV in the second (16 after its first step), and that gain is counted. One that runs out of steps may have up to 50 meV left. The size correction (after Kumagai and Oba) uses a static permittivity of 17 to 22 by axis. Of the structures in PBEsol, 20 began from random distortions, at charges of +2, +1 and 0. Where PBEsol left other forms near the best there, the lowest few were relaxed in r²SCAN+rVV10 too. Last, three in PBEsol began from the best structure of a nearby charge. That stage found no clearly lower state that is counted. Since the first supercell's size can decide between close structures, one more of them, at a charge of +1, was relaxed in r²SCAN+rVV10 in a larger one too. No clearly lower state came of that.", "Only the nearest neighbours are listed, so longer bonds may be left out.", "Every value leaves out spin–orbit coupling, which in r²SCAN+rVV10 narrows the host's gap by 0.02 eV (2%).", "The host was relaxed with its symmetry kept. On a coarser k-mesh that both codes took, VASP's gap with the supercell's PAW files differs from our DFT code's in HSE06 by −0.004 eV (−0.3%), and in DD-RSH-CAM by +0.037 eV (+2.8%).", "DD-RSH-CAM's share of exact exchange comes from the electronic permittivity in r²SCAN, and wasn't made self-consistent. Fitted to the screening in the random-phase approximation on r²SCAN's bands, its inverse range is 1.23 Å⁻¹.", "The search can still miss a lower structure. In 91 settled defects of a random sample, twelve further random starting structures at each charge that they held lowered the least energy at some Fermi level by over 0.1 eV in 11, in r²SCAN's first supercell. The median of those falls was 0.4 eV (17% of the gap), and the largest 1.9 eV. Counting unstable charges too, 27 of 424 states fell by over 0.1 eV. This record's values include no such further random structures.", "To scale any error here, 0.1 eV is 7.4% of this crystal's gap in HSE06. The tests and other runs of ours that the methods' notes cite mostly used earlier builds of the programs."], "on r²SCAN+rVV10": ["Aligned by the mean electrostatic potential, HSE06's valence-band top lies 0.15 eV below r²SCAN+rVV10's, and its conduction-band bottom 0.19 eV above r²SCAN+rVV10's, whose gap is 1.02 eV with the supercell's settings. Unless it is said below, a deep level stays put while those edges move, so its depth changes by that edge's shift.", "With r²SCAN+rVV10, VASP also relaxed the states that are stable or nearly so in a larger supercell, of 96 atoms whose images lie 14.2 Å apart, and corrected them likewise. That changed their energies by +0.27 eV at +2, +0.19 eV at +1 and +0.16 eV at 0. In that cell they and the perfect crystal were last relaxed with four k-points in place of one, which by itself changed their energies by up to 0.02 eV, except that a state with a trapped or a widely spread carrier kept one, and takes that change from a state without it. The results include those changes, while the structures and the relaxation that follows a capture are the first cell's. Any other charge takes the change of the nearest one that was repeated. Counting from the valence-band top, the first cell alone gave (+2/+1) at 0.67 eV; (+1/0) not settled. A still larger cell might move the formation energy by up to as much again, either way.", "The level (+1/0) isn't given: a further electron may well be held like the one before it, but this method can't show how deeply. It isn't known whether the defect can turn negative.", "These energies put the crystal 12 meV per atom above its competing phases of other formulas, which is within the functional's error, so it is taken as level with them, which narrows the chemical potentials' range or fixes them.", "At a charge of +2 the defect can capture an electron from the conduction-band bottom, which frees 0.76 eV. The atoms then move, by 9.4 amu^½ Å in mass-weighted distance. Any error in HSE06's gap passes into these energies. With the atoms held, the captured electron's level lies near its band as the supercell's own run has that, which needn't be at the edge from which these energies count. So it may be mixed with that band's states, which would weaken the forces, and the relaxation energy, the phonons' energy, the Huang–Rhys factor, the barrier and any emission aren't settled. This isn't the light of a transition within Zr's own d or f shells, which wasn't calculated. In our tests of an earlier version of this method in GaN, emission peaks were 0.15 to 0.9 eV too low, or 4 to 26% of its gap.", "Where Zr has a partly filled d or f shell, its levels are less sure, since r²SCAN misplaces such a shell.", "These further numbers aren't settled. By r²SCAN+rVV10's own states, at +2, +1 and 0, (+1/0) lies 0.21 eV inside the conduction band. A carrier in a wide orbital is counted from its band edge there, and moves with it from r²SCAN to HSE06. The energy of so spread an electron depends on the cell. At its one k-point, the perfect crystal's lowest empty level lies 0.36 eV above the conduction-band bottom.", "These numbers aren't settled, and are only for information. With the Fermi level at the valence-band top, the formation energy came out at 2.97 eV or less at a charge of 0. A bound isn't a run's energy, but that of the next charge with a weakly bound carrier added.", "The chemical potentials rest on energies at 0 K in r²SCAN+rVV10, by our DFT code, of the elements, the host and any competing phases, each relaxed within its symmetry and searched for lower magnetic states in small cells. Those phases were picked from lists of known and predicted crystals by earlier calculations and learned potentials' estimates, so one may have been missed. Unmeasured cells that seem to be only the host with a little of the guest weren't counted."], "on HSE06": ["Our DFT code then relaxed the perfect cell and three of the defect's structures in HSE06, on the same lattice but without dispersion forces. The perfect cell's atoms moved by up to 0.01 Å, which gained 0.01 eV, and the defect's structures were given the same moves beforehand. The valence-band top and the gap of 1.37 eV are HSE06's by our DFT code for the crystal's own cell, whose atoms were relaxed likewise, but on a k-mesh and with its symmetry kept. That widened the gap by 0.01 eV.", "A carrier that is widely spread in r²SCAN isn't shown to be localised in the hybrid. Such an electron's level is less sure, and for interstitial 3d metals in Si has come out too shallow.", "At each structure's end our DFT code searched for a lower electronic state, with the net spin free. The atoms were held in that search, so it can miss a state that is lower only once they have moved. For the states that count it found none more than 0.03 eV lower.", "With r²SCAN+rVV10, VASP also relaxed the states that are stable or nearly so in a larger supercell, of 96 atoms whose images lie 14.2 Å apart, and corrected them likewise. That changed their energies by +0.27 eV at +2, +0.19 eV at +1 and +0.16 eV at 0. In that cell they and the perfect crystal were last relaxed with four k-points in place of one, which by itself changed their energies by up to 0.02 eV, except that a state with a trapped or a widely spread carrier kept one, and takes that change from a state without it. HSE06 wasn't run in that cell, and its energies at those charges are given the same changes. Any other charge takes the change of the nearest one that was repeated.", "As the Fermi level rises through the gap, the defect's charge goes from +2 to +1, then 0. (+2/+1) lies 0.61 eV above the valence-band top and 0.75 eV below the conduction-band bottom. (+1/0) lies 1.28 eV above the valence-band top and 0.09 eV below the conduction-band bottom. No negative state was found to be stable in the gap.", "Counting from the valence-band top, the study from r²SCAN+rVV10's energies, in HSE06's gap of 1.36 eV on r²SCAN's structure, has (+2/+1) at 0.59 eV; (+1/0) not settled.", "At a charge of +1, with one unpaired electron and 67% of the atoms' spin on one Zr, it has 6 Se at 2.70 to 3.21 Å and 2 Ge at 3.02 Å, where Ge had 3 Se at 2.55 Å, and lies 0.5 Å off the site. At a charge of 0, it has 5 Se at 2.70 to 3.19 Å and 2 Ge at 2.85 to 2.88 Å, where Ge had 3 Se at 2.55 Å, and lies 0.5 Å off the site.", "The defect's own relaxation in HSE06 gained 0.03 eV at +2, 0.02 eV at +1 and 0.03 eV at 0.", "At a charge of +2 the defect can capture an electron from the conduction-band bottom, which frees 0.75 eV. The atoms then move, by 9.3 amu^½ Å in mass-weighted distance, and give 0.46 eV to phonons, so the emission peaks at 0.29 eV. Of that relaxation, 0.03 eV is the correction for the cell's size, mostly for the ions' polarisation beyond it. The motion and its forces are only those within the cell. The two states' parabolas cross 0.05 eV up, which is the classical barrier to capture without light. Any error in HSE06's gap passes into these energies. With the atoms held, the captured electron's level lies near its band as the supercell's own run has that, which needn't be at the edge from which these energies count. So it may be mixed with that band's states, which would weaken the forces, and the phonons' energy, the Huang–Rhys factor and any emission's width aren't settled. This isn't the light of a transition within Zr's own d or f shells, which wasn't calculated. By these energies so much of what the capture frees goes to phonons that it would hardly give light, so its peak is only for information. This hybrid's light, as it's calculated here, wasn't checked against measurement.", "Where Zr has a partly filled d or f shell, its levels are less sure, since its starting structures and spins come from semilocal functionals, and a hybrid too can misplace such a shell. No run was made at a negative charge, since the search stops where PBEsol shows no level of the defect's own for more electrons, so such a state isn't ruled out."], "on DD-RSH-CAM": ["Our DFT code then relaxed the perfect cell and three of the defect's structures in DD-RSH-CAM, on the same lattice but without dispersion forces. The perfect cell's atoms moved by up to 0.01 Å, which gained 0.00 eV, and the defect's structures were given the same moves beforehand. The valence-band top and the gap of 1.31 eV are DD-RSH-CAM's by our DFT code for the crystal's own cell, whose atoms were relaxed likewise, but on a k-mesh and with its symmetry kept. That hardly changed the gap. DD-RSH-CAM's share of exact exchange falls from 100% at short range to 8% at long range, which is the inverse of the crystal's electronic permittivity, and is half way between at 0.4 Å.", "A carrier that is widely spread in r²SCAN isn't shown to be localised in the hybrid. Such an electron's level is less sure, and for interstitial 3d metals in Si has come out too shallow.", "At each structure's end our DFT code searched for a lower electronic state, with the net spin free. The atoms were held in that search, so it can miss a state that is lower only once they have moved. For the states that count it found none more than 0.03 eV lower.", "With r²SCAN+rVV10, VASP also relaxed the states that are stable or nearly so in a larger supercell, of 96 atoms whose images lie 14.2 Å apart, and corrected them likewise. That changed their energies by +0.27 eV at +2, +0.19 eV at +1 and +0.16 eV at 0. In that cell they and the perfect crystal were last relaxed with four k-points in place of one, which by itself changed their energies by up to 0.02 eV, except that a state with a trapped or a widely spread carrier kept one, and takes that change from a state without it. DD-RSH-CAM wasn't run in that cell, and its energies at those charges are given the same changes. Any other charge takes the change of the nearest one that was repeated.", "As the Fermi level rises through the gap, the defect's charge goes from +2 to +1, then 0. (+2/+1) lies 0.63 eV above the valence-band top and 0.68 eV below the conduction-band bottom. (+1/0) lies 1.21 eV above the valence-band top and 0.10 eV below the conduction-band bottom. No negative state was found to be stable in the gap.", "Counting from the valence-band top, the study from r²SCAN+rVV10's energies, in HSE06's gap of 1.4 eV, has (+2/+1) at 0.59 eV; (+1/0) not settled. That puts (+2/+1) 0.76 eV below HSE06's conduction-band bottom.", "The defect's own relaxation in DD-RSH-CAM gained 0.02 eV at +2, 0.02 eV at +1 and 0.02 eV at 0.", "At a charge of +2 the defect can capture an electron from the conduction-band bottom, which frees 0.68 eV. The atoms then move, by 9.5 amu^½ Å in mass-weighted distance. Any error in DD-RSH-CAM's gap passes into these energies. With the atoms held, the captured electron's level lies near its band as the supercell's own run has that, which needn't be at the edge from which these energies count. So it may be mixed with that band's states, which would weaken the forces, and the relaxation energy, the phonons' energy, the Huang–Rhys factor, the barrier and any emission aren't settled. This isn't the light of a transition within Zr's own d or f shells, which wasn't calculated. This hybrid's light, as it's calculated here, wasn't checked against measurement.", "Where Zr has a partly filled d or f shell, its levels are less sure, since its starting structures and spins come from semilocal functionals, and a hybrid too can misplace such a shell. No run was made at a negative charge, since the search stops where PBEsol shows no level of the defect's own for more electrons, so such a state isn't ruled out."]}, "run_times": ["HSE06 single point, with a search for lower states, in our DFT code, 2 runs (48 atoms): 141 to 748 s each on 8 vCPUs (AMD EPYC, Intel Xeon).", "HSE06 relaxation, with a search for lower states, in our DFT code, 4 runs (48 atoms): 84 to 436 s each on 8 vCPUs (AMD EPYC, Intel Xeon).", "HSE06 band edges of the host in our DFT code (8 atoms): 8 s on 16 vCPUs (AMD EPYC).", "HSE06 relaxation of the host's own cell in our DFT code (8 atoms): 38 s on 8 vCPUs (Intel Xeon).", "HSE06 band edges of the host in our DFT code (8 atoms): 20 s on 8 vCPUs (AMD EPYC).", "DD-RSH-CAM single point, with a search for lower states, in our DFT code, 2 runs (48 atoms): 209 to 922 s each on 8 vCPUs (AMD EPYC, Intel Xeon).", "DD-RSH-CAM relaxation, with a search for lower states, in our DFT code, 4 runs (48 atoms): 121 to 1,030 s each on 8 vCPUs (AMD EPYC, Intel Xeon).", "DD-RSH-CAM band edges of the host in our DFT code (8 atoms): 10 s on 16 vCPUs (AMD EPYC).", "DD-RSH-CAM relaxation of the host's own cell in our DFT code (8 atoms): 96 s on 8 vCPUs (Intel Xeon).", "DD-RSH-CAM band edges of the host in our DFT code (8 atoms): 53 s on 8 vCPUs (Intel Xeon).", "HSE06 single point of a reference in our DFT code, 2 runs (2 atoms): 16 to 18 s each on 8 vCPUs (AMD EPYC).", "r²SCAN+rVV10 single point, with a search for lower states, in our DFT code, 3 runs (48 atoms): 36 to 121 s each on 8 vCPUs (AMD EPYC, Intel Xeon).", "r²SCAN+rVV10 single point of a reference in our DFT code, 2 runs (2 atoms): 3 to 15 s each on 8 vCPUs (AMD EPYC, Intel Xeon).", "G₀W₀ of the host in our DFT code (8 atoms): 31 s on 16 vCPUs (Intel Xeon).", "G₀W₀ of a doped supercell in our DFT code (48 atoms): 85 s on 16 vCPUs (Intel Xeon)."]}